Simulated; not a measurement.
{"formula": "BaRh2Cu", "space_group": "R-3m", "property": "electric field gradients and quadrupole couplings", "method": {"name": "r²SCAN", "program": "dft", "known_error": "In our tests on 74 crystals, 83 quadrupole couplings of various elements lay typically 10% from the measured ones, and within 25% four times in five, though small ones can be far off."}, "notes": ["The gradients are for atoms at rest. Vzz is the tensor's principal value of largest size. A coupling is the size of eQVzz/h, for the isotope's tabulated quadrupole moment Q (Stone, IAEA, INDC(NDS)-0833, 2021)."], "caution": "Some of these results are doubtful; see the notes after them.", "values": {"sites": {"Ba": {"Vzz_1e21_V_per_m2": -13.2, "asymmetry": 0.0, "isotope": "137Ba", "quadrupole_coupling_size_MHz": 75.3, "highest_NQR_line_MHz": 37.7}, "Rh": {"Vzz_1e21_V_per_m2": -2.49, "asymmetry": 0.0}, "Cu": {"Vzz_1e21_V_per_m2": 0.85, "asymmetry": 0.0, "Vzz_axis": "along c", "isotope": "63Cu", "quadrupole_coupling_size_MHz": 4.51, "highest_NQR_line_MHz": 2.25}}}, "structure": {"cell": {"a": 4.378, "c": 16.408}, "sites": [["Ba", "3a", 0, 0, 0], ["Rh", "6c", 0, 0, 0.1792], ["Cu", "3b", 0, 0, 0.5]], "relaxed_in": "r²SCAN", "starting_structure": "a calculated one from the Alexandria database"}, "ground_state": {"method": "r²SCAN", "program": "dft", "energy_above_hull_meV_per_atom": 13, "magnetic_order": "none"}, "notes_on_the_results": {"notes": ["By Löwdin's projections, Cu's d orbitals hold 9.69 electrons, and dxy + dx²−y² − (dxz + dyz)/2 − dz² is −0.15, with z along the axis of Vzz. These counts move charge from anions to cations, so they compare only between sites with like neighbours, and to about 0.03 electron. A positive imbalance makes Vzz more positive, but uneven p orbitals, which aren't counted, often outweigh it.", "At Ba and Rh, a coarser mesh of k-points may change the gradient by up to a quarter, or by 0.04 × 10²¹ V/m² where it is small.", "The remaining notes are on the crystal's structure and ground state.", "The crystal lies 13 meV per atom above another structure of this formula, one from Alexandria in space group R3m."]}, "run_times": {"this_property": ["r²SCAN single point with electric field gradients, 2 runs (4 atoms): 13 s (5,324 k-points) and 22 s (12,800 k-points) on 16 vCPUs (AMD EPYC).", "r²SCAN single point (4 atoms, 2,704 k-points): 24 s on 4 vCPUs (AMD EPYC).", "Together these used 11 vCPU-minutes."]}}